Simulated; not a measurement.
{"title": "Ligand's substitution by a radical, on α-cristobalite SiO₂(101) with 4.9 single silanols per nm²: first HfCp(NMe₂)₃ binds at O–H and loses NMe₂ as HNMe₂; and in this step the radical O replaces the grafted group's NMe₂, which leaves as a radical", "sort": "ligand's substitution by a radical", "process": "Steps of this sort occur in a plasma's half-cycle of atomic layer deposition. These molecules and this surface are one of many combinations that were calculated for comparison, and need not be a working process.", "equation": "O–Hf(C₅H₅)(NMe₂)₂* + O → O–HfO(C₅H₅)(NMe₂)* + NMe₂", "notation": "A star marks what is bound to the surface. The atoms before a grafted atom count the surface's hydrogens that its ligands have taken, and it may be bonded to more. Cp is cyclopentadienyl and NMe₂ is dimethylamido.", "surface": "α-cristobalite SiO₂(101) with 4.9 single silanols per nm², carrying the product of O–H* + HfCp(NMe₂)₃ → O–Hf(C₅H₅)(NMe₂)₂* + HNMe₂. Its Hf atom is bonded to one O of the face's own", "molecules": ["HfCp(NMe₂)₃, (cyclopentadienyl)tris(dimethylamido)hafnium", "O, oxygen atom"], "series": [{"series": "on several surfaces: first HfCp(NMe₂)₃ binds at X–H and loses NMe₂ as HNMe₂; and in this step the radical O replaces the grafted group's NMe₂, which leaves as a radical", "what_changes": "the surface", "here": "α-cristobalite SiO₂(101) with 4.9 single silanols per nm²"}, {"series": "on α-cristobalite SiO₂(101) with 4.9 single silanols per nm²: first M(C₅H₅)(NMe₂)₃ binds at O–H and loses NMe₂ as HNMe₂; and in this step the radical O replaces the grafted group's NMe₂, which leaves as a radical", "what_changes": "the central atom M", "here": "Hf"}, {"series": "on α-cristobalite SiO₂(101) with 4.9 single silanols per nm²: first a precursor of Hf binds at O–H and loses NMe₂ as HNMe₂; and in this step the radical O replaces the grafted group's NMe₂, which leaves as a radical", "what_changes": "the rest of the precursor", "here": "HfCp(NMe₂)₃"}, {"series": "on α-cristobalite SiO₂(101) with 4.9 single silanols per nm²: first HfCp(NMe₂)₃ binds at O–H and loses NMe₂ as HNMe₂; and in this step the radical R replaces the grafted group's NMe₂, which leaves as a radical", "what_changes": "the radical R", "here": "O"}], "method": {"slab": "The slab was cut from the bulk crystal, with two sheets of tetrahedra. Its lowest layers are held at the bulk's places, and their cut bonds are capped with H. Its top was annealed with the learned potential PET-MAD-S 1.6, and r²SCAN+rVV10 then chose among several forms. The cell has r²SCAN+rVV10's own lattice constants. For this record DFT relaxed all but the 40 held atoms of the slab's 140 (HfSi₃₂C₉H₃₂N₂O₆₄), in a periodic cell of 12.86 by 12.86 Å at 99° (1.63 nm²) that is 25 Å high. Any DFT that went into making the slab beforehand, as for its lattice constants, was done in our DFT code, another plane-wave PAW code.", "dft": "Plane-wave PAW DFT in VASP 6.6.1, with a cutoff of 500 eV, the Γ point alone, Gaussian smearing of 0.01 eV and a dipole correction. Each gas is one molecule in a box, at the same cutoff. The PAW datasets are VASP's C_GW_new, H_GW, Hf_sv_GW, N_GW_new, O_GW_new and Si, whose projectors are applied in real space on slabs. Structures were converged on r²SCAN+rVV10's own forces, to 0.03 eV/Å unless a doubt says otherwise, by our optimiser, in which a learned potential only chooses the next point. Each energy is then a single point from a fresh start, with its total moment held at a whole number. Where a closed shell on a slab had orbitals that polarise easily, or a narrow gap, a start with opposed moments was tried too, and a triplet if that won, if the gap was narrow or, in r²SCAN+rVV10, if one atom had filled and empty levels close together. A molecule with a small gap was tried at other total moments. Other methods began from r²SCAN+rVV10's moments, and on a slab kept an open shell's total. The lowest state is given, and that search can miss a lower one. The values in HSE06-D3(BJ), rev-vdW-DF2 and RPBE are such single points on r²SCAN+rVV10's structures, and not those methods' own minima or saddles. RPBE has no dispersion term, so can put a state that dispersion binds, as it does a large adsorbed molecule, far too high. Short launches in RPBE start each run, seed its spins, and print the charges of r²SCAN+rVV10's orbitals, which they then hold still. Their energies and forces, of which VASP can warn, aren't used.", "search": "Paths were searched with the potential PET-MAD (PET-MAD-S 1.6, learned from r²SCAN without spin), with D3(BJ) added. From 2 choices of reacting atoms it relaxed 160 poses with the bonds half made, tried to climb from 0 of them to saddles, and drove the bonds from 52 other starts, and found 0 paths. A path, or another reaction altogether, may exist.", "zero_point_terms": "They are harmonic, from the vibrations of 11 atoms at and around the reacting bonds, with all the others held. Each is for r²SCAN+rVV10's own states, and needn't suit a method whose value is between others. DFT's are from central differences of 0.03 Å, which soften the turning of an X–H, so that a free H₂'s or HF's reads up to about 200i cm⁻¹. "}, "known_errors": ["This sort of step hasn't been checked against measurements. Where 17 of our saddles' energies from the gas were set against experiments, mostly for small molecules on silicon and metals, r²SCAN+rVV10 was off by 0.38 eV on average (70% of their mean size), and too low in 16. On the same structures the error was 0.30 eV (55%) in rev-vdW-DF2, 0.28 eV (51%) in RPBE. These checks, and any counts of repeated searches, are from calculations in our DFT code, another code. On our DFT code's structures for 81 cases, VASP's barriers and energies differed from that code's by a mean 0.016 eV in r²SCAN+rVV10 (1.4% of their mean size), by 0.009 eV or less in HSE06-D3(BJ) and RPBE (under 1%), and by 0.031 eV in rev-vdW-DF2 (3%). In the 38 quickest of 64 cases that were repeated whole, r²SCAN+rVV10's values differed by a median 0.013 eV (1%). But three of those searches ended with another path or site, and had values up to fourfold, or 1.5 eV, apart.", "In 97 random steps of this kind, searched with one potential, a second search with twice the tries found a path more than 0.1 eV lower, or one with no barrier, in 16, where barriers averaged 0.9 eV. Three slower ones hadn't ended, and neither search can find a mechanism that wasn't among its routes.", "In our DFT code, a finer k-mesh moved barriers and reaction energies by under 0.01 eV on average (under 1%), and by 0.17 eV at most.", "Energies are electronic ones, extrapolated to no smearing, with no zero-point, thermal or entropy terms and no spin–orbit coupling. They hold for this slab and coverage, and the slab's size wasn't varied for this case."], "reacting_bonds": {"where_the_product's_search_began": "at the grafted Hf", "bonds_to_form": ["Hf112–O141"], "bonds_to_break": ["Hf112–N124"]}, "outcome": "No path for this step was found, so the barrier is unknown. One search ended thus: “The search with the potential found no path.” The product is the lowest that a separate search with the potential found, relaxed by DFT. Another try, which DFT followed, gave no path either.", "values": [{"quantity": "barrier", "definition": "No path was found.", "eV": null}, {"quantity": "reaction energy", "definition": "The energy of the products apart less that of the reactants apart. It's negative where the step releases energy.", "eV": {"r²SCAN+rVV10": -2.47, "HSE06-D3(BJ)": -2.15, "rev-vdW-DF2": -2.56, "RPBE": -2.96}, "agreement": "The slab's 3 methods with dispersion agree on the sign, and span 0.41 eV, or 17% of r²SCAN+rVV10's value. RPBE, without dispersion, has the same sign as r²SCAN+rVV10.", "zero_point_term_to_add_eV": {"r²SCAN+rVV10": -0.05}}], "notes": ["HSE06-D3(BJ)'s exact exchange is on VASP's coarser grid (PRECFOCK = Fast). "], "states": {"about": "All of these are r²SCAN+rVV10's, unless a key names another method. An atom's number is its place in the cell, and a bonded neighbour is any atom within about 1.3 times the sum of the covalent radii, which at a saddle can be a mere contact. An atom's moment is that within its Voronoi cell. A slab's gap and edges are those of the whole thin slab at its k-points, surface states and underside included, so they aren't the material's own. Where a molecule has no bound empty level, its LUMO is a state of its box. The dipole is the whole cell's, and is positive where its positive end is on top. Bader's charges are from VASP's smooth valence density, in basins that critic2 found, and in tests lay up to 0.23 e from those of our DFT code (about 6% of Si's, and 10% of H's). Bader's charges are left out where their basins were doubtful, and on a slab with covalent bonds between like atoms, where their signs can mislead. Hirshfeld's are on another scale, and are usually several times smaller. ", "in_order": [{"state": "the surface before the step", "is": "a minimum", "lengths_Å": {"Hf112–N124": 2.01}, "bonded_neighbours_Å": {"Hf112": "O98 1.98, N124 2.01, N133 2.11, C117 2.48, C116 2.48, C115 2.50, C113 2.51, C114 2.52, C125 2.80", "N124": "C123 1.44, C125 1.46, Hf112 2.01"}, "hirshfeld_charges_e": {"N124": -0.25}, "gap_eV": {"r²SCAN+rVV10": 4.26, "HSE06-D3(BJ)": 5.06}, "band_edges_from_the_vacuum_eV": {"r²SCAN+rVV10": {"highest_filled": -5.34, "lowest_empty": -1.08}, "HSE06-D3(BJ)": {"highest_filled": -5.92, "lowest_empty": -0.86}}, "dipole_e_Å": 0.48}, {"state": "the arriving gas", "is": "an atom of O", "bonded_neighbours_Å": {"O141": "none"}, "bader_charges_e": {"O141": 0.0}, "hirshfeld_charges_e": {"O141": 0.0}, "moments_muB": {"molecule": 2.0, "O141": 2.0}}, {"state": "the surface after the step", "is": "a minimum", "lengths_Å": {"Hf112–O141": 1.84}, "bonded_neighbours_Å": {"Hf112": "O141 1.84, O98 1.96, N133 2.19, C115 2.47, C114 2.50, C116 2.53, C113 2.55, C117 2.59", "O141": "Hf112 1.84"}, "hirshfeld_charges_e": {"O141": -0.43}, "moments_muB": {"cell": 1.0, "N133": 0.72}, "gap_eV": {"r²SCAN+rVV10": 1.4, "HSE06-D3(BJ)": 2.18}, "band_edges_from_the_vacuum_eV": {"r²SCAN+rVV10": {"highest_filled": -5.91, "lowest_empty": -4.52}, "HSE06-D3(BJ)": {"highest_filled": -6.4, "lowest_empty": -4.22}}, "dipole_e_Å": 0.97}, {"state": "the leaving gas", "is": "a molecule of C₂H₆N", "bonded_neighbours_Å": {"N124": "C125 1.43, C123 1.43"}, "bader_charges_e": {"N124": -0.84}, "hirshfeld_charges_e": {"N124": -0.11}, "moments_muB": {"molecule": 1.0, "N124": 0.83}, "homo_lumo_gap_eV": {"r²SCAN+rVV10": 3.26, "HSE06-D3(BJ)": 4.38}}]}, "structures": {"about": "Positions in Å of the reacting groups and the atoms that hold them, with the vacuum along +z. The slab is periodic in its plane, so two bonded atoms may be printed a cell apart. The minima and saddles are r²SCAN+rVV10's.", "the surface before the step": "Hf112 1.27 11.35 15.89; C123 -1.59 10.39 17.16; N124 -0.67 11.19 16.38; C125 -1.39 12.16 15.57; H126 -2.14 11.00 17.89; H127 -2.34 9.91 16.51; H128 -1.07 9.61 17.71; H129 -0.70 12.71 14.92; H130 -2.13 11.69 14.92; H131 -1.91 12.91 16.19", "the surface after the step": "Hf112 0.13 11.72 15.48; O141 -0.64 13.38 15.26"}, "run_times": ["search for the lowest product with the learned potential PET-MAD and D3(BJ), 2 runs (141 to 150 atoms): 551 to 1,404 s each on 16 vCPUs (AMD EPYC, Intel Xeon).", "first guesses at the step's saddles with the learned potential PET-MAD and D3(BJ) (150 atoms): 851 s on 16 vCPUs (AMD EPYC).", "relaxations with a learned potential, and not DFT (140 atoms): 59 s on one shared H100.", "checks of the proposed structures with the learned potential PET-MAD and D3(BJ) (150 atoms): 126 s on 8 vCPUs (AMD EPYC).", "r²SCAN+rVV10 relaxation in VASP, with the learned potential PET-MAD choosing the steps (112 atoms): 765 s on 16 vCPUs (AMD EPYC).", "r²SCAN+rVV10 single point in VASP, after a rough start in RPBE, 14 runs (112 to 140 atoms): 283 to 1,365 s each on 32 vCPUs (AMD EPYC, Intel Xeon).", "r²SCAN+rVV10 relaxation of a molecule in VASP, with the learned potential PET-MAD choosing the steps, 3 runs (1 to 38 atoms): 120 to 2,849 s each on 8 vCPUs (AMD EPYC).", "r²SCAN+rVV10 single point of a molecule in VASP, after a rough start in RPBE, 3 runs (1 to 38 atoms): 373 to 1,393 s each on 8 vCPUs (AMD EPYC).", "r²SCAN+rVV10 relaxation in VASP, with the learned potential PET-MAD choosing the steps, 13 runs (132 to 140 atoms): 435 to 2,315 s each on 32 vCPUs (AMD EPYC, Intel Xeon).", "search for the step's paths with the learned potential PET-MAD and D3(BJ) (141 atoms): 6,840 s on 16 vCPUs (AMD EPYC).", "rev-vdW-DF2 single point of a molecule in VASP, after a rough start in RPBE, 2 runs (1 to 9 atoms): 205 to 305 s each on 8 vCPUs (AMD EPYC).", "RPBE single point of a molecule in VASP, after a rough start in RPBE, 2 runs (1 to 9 atoms): 118 to 159 s each on 8 vCPUs (AMD EPYC).", "HSE06-D3(BJ) single point of a molecule in VASP, after a rough start in RPBE, 2 runs (1 to 9 atoms): 144 to 159 s each on 8 vCPUs (AMD EPYC).", "rev-vdW-DF2 single point in VASP, after a rough start in RPBE, 4 runs (132 to 140 atoms): 483 to 752 s each on 16 vCPUs (AMD EPYC, Intel Xeon).", "RPBE single point in VASP, after a rough start in RPBE, 4 runs (132 to 140 atoms): 406 to 794 s each on 16 vCPUs (AMD EPYC, Intel Xeon).", "HSE06-D3(BJ) single point in VASP, after a rough start in RPBE, 4 runs (132 to 140 atoms): 1,278 to 2,370 s each on 32 vCPUs (AMD EPYC).", "r²SCAN+rVV10 force constants by finite differences in VASP, 4 runs (132 to 140 atoms): 2,540 to 5,294 s each on 32 vCPUs (AMD EPYC, Intel Xeon).", "r²SCAN+rVV10 force constants by finite differences in VASP, 2 runs (1 to 9 atoms): 680 to 10,535 s each on 8 vCPUs (AMD EPYC).", "r²SCAN+rVV10 search for saddles and their ends in VASP, with the learned potential PET-MAD choosing the steps (141 atoms): 58,447 s on 32 vCPUs (AMD EPYC)."]}